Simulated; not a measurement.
{"formula": "Ag8TiSe6", "space_group": "Pmn2_1", "property": "band gap", "method": {"name": "HSE06, without phonons or spin–orbit coupling, but for the values that name the coupling", "program": "dft", "known_error": "In our tests on nine compounds of Cu with an early transition metal, HSE06 was usually too wide, by 0.3 eV on average, and in two such oxides of Ag it was within 0.25."}, "structure": {"cell": {"a": 8.031, "b": 7.725, "c": 10.881}, "sites": [["Ag", "2a", 0, 0.1207, 0], ["Ag", "2a", 0, 0.2021, 0.4307], ["Ag", "4b", 0.1885, 0.0306, 0.2286], ["Ag", "4b", 0.2113, 0.6124, 0.8246], ["Ag", "4b", 0.2279, 0.6661, 0.1061], ["Ti", "2a", 0, 0.7651, 0.4751], ["Se", "2a", 0, 0.0019, 0.6182], ["Se", "2a", 0, 0.3181, 0.2033], ["Se", "2a", 0, 0.5223, 0.6143], ["Se", "2a", 0, 0.7835, 0.9649], ["Se", "4b", 0.2486, 0.2535, 0.8569]], "relaxed_in": "r²SCAN", "starting_structure": "a calculated one from the Alexandria database"}, "values": {"band_gap_eV": 1.31, "gap_type": "direct", "valence_top_at": "Γ", "conduction_bottom_at": "Γ", "least_direct_gap_eV": 1.31, "band_gap_with_spin_orbit_eV": 1.29}, "ground_state": {"method": "r²SCAN", "program": "dft", "energy_above_hull_meV_per_atom": 10, "band_gap_eV": 0.87, "magnetic_order": "none"}, "notes_on_the_results": {"notes": ["The gap with spin–orbit coupling is HSE06's, less the 0.02 eV that the coupling takes from the gap in r²SCAN on this structure."]}, "run_times": {"this_property": ["HSE06 single point with band energies (30 atoms, 24 k-points, bands at 6 k-points): 3.7 min on 32 vCPUs (Intel Xeon).", "HSE06 single point (30 atoms, 24 k-points): 98 s on 32 vCPUs (Intel Xeon).", "r²SCAN+SOC single point with band energies (30 atoms, 24 k-points, with a search for the band edges over many further k-points): 8.8 min on 16 vCPUs (Intel Xeon).", "Together these used 5.2 vCPU-hours.", "Of these, the runs added for a study of the band edges with spin–orbit coupling (methods run: r²SCAN+SOC) used 2.3 vCPU-hours.", "A calculation may also rest on runs that weren't added for it."]}}